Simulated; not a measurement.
{"formula": "Y2IrPtC", "space_group": "P4/mmm", "property": "orbital make-up of the electronic states", "method": {"name": "r²SCAN, with Löwdin's projections of the states", "program": "our DFT code", "known_error": "In our tests on 61 crystals, our DFT code and VASP agreed within 0.05 eV on a centre and 1 point on a share nine times in ten, but another choice of orbitals often changes a share by 10 to 60% of itself, and typically moves a centre by 0.1 eV, or by 0.3 for an early metal's d and 0.7 for a metal's p."}, "notes": ["Our DFT code projects the states on free atoms' orbitals, made orthogonal by Löwdin's method, and our own script averages over energy, so counts and shares are approximate.", "A shell's centre is the mean energy of the middle 80% of its filled states, over all its element's atoms, and its marks are the means around their 10% and 90% points. Its count includes its share of the bonds, so a formally empty shell has one too.", "Energies are from the Fermi level, and states are counted down to −12 eV, or −17 for Y 4d and C 2p. A shell may have gaps between its marks, so its centre is a mean and needn't be a level. Weight in a distant band can pull a mark far out, and the centre too.", "Densities of states are of both spins, and are converged to about 5%, except beside narrow peaks and in dips. Those at the Fermi level are averaged over about 0.1 eV, so beside a steep edge they take in its tail.", "The rest of the states lies in shells that aren't named, such as most elements' outer s, or in no orbital, as between the atoms. Most metals' empty p shells aren't projected on, so their neighbours' counts and shares take in part of that weight.", "The d shell of Y is wide enough to take in part of the neighbours' states, so its weight in the filled states and at the Fermi level can be too high.", "These states are calculated without spin–orbit coupling, which would split Ir 5d and Pt 5d."], "values": {"filled_shells": {"Y 4d": {"electrons_per_atom": 2.0, "centre_eV": -2.97, "lower_mark_eV": -6.5, "upper_mark_eV": -0.6}, "Ir 5d": {"electrons_per_atom": 7.5, "centre_eV": -3.27, "lower_mark_eV": -5.8, "upper_mark_eV": -1.3}, "Pt 5d": {"electrons_per_atom": 9.1, "centre_eV": -2.82, "lower_mark_eV": -3.7, "upper_mark_eV": -1.6}, "C 2p": {"electrons_per_atom": 3.3, "centre_eV": -4.12, "lower_mark_eV": -6.7, "upper_mark_eV": -1.2}}, "states_at_the_fermi_level_per_eV_per_atom": 0.37, "mean_states_per_eV_per_atom_in_ranges_from_the_fermi_level": {"−1.5 to 0 eV": 0.46, "−0.3 to 0 eV": 0.39, "0 to 0.3 eV": 0.38, "0 to 1.5 eV": 0.44}, "shares_at_the_fermi_level_percent": {"Y 4d": 39, "Ir 5d": 19, "Pt 5d": 13, "C 2p": 10, "the rest": 19}, "states_at_the_fermi_level_per_eV_per_atom_of_its_element": {"Y 4d": 0.35, "Ir 5d": 0.35, "Pt 5d": 0.25, "C 2p": 0.18}}, "structure": {"cell": {"a": 4.972, "c": 3.796}, "sites": [["Y", "2e", 0, 0.5, 0.5], ["Ir", "1a", 0, 0, 0], ["Pt", "1c", 0.5, 0.5, 0], ["C", "1b", 0, 0, 0.5]], "relaxed_in": "r²SCAN", "starting_structure": "a calculated one from the Alexandria database"}, "ground_state": {"method": "r²SCAN", "program": "our DFT code", "energy_above_hull_meV_per_atom": 71, "magnetic_order": "none"}, "notes_on_the_results": {"notes": ["Within 1.5 eV of the Fermi level the density of states, per eV and atom and averaged over about 0.1 eV, is highest (0.90) at the upper end of that range. Within 1.5 eV of the Fermi level it is lowest (0.29) at +0.70 eV."]}, "run_times": {"this_property": ["Our DFT code, r²SCAN single point with density of states (5 atoms, 441 k-points, 2,873-point k-mesh for the density of states): 26 s on 4 vCPUs (AMD EPYC)."]}}